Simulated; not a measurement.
{"formula": "LaAgTiO4", "space_group": "P4/nmm", "property": "Seebeck coefficient against doping and temperature", "of": {"carriers": "electrons"}, "method": {"name": "Boltzmann equation at a constant relaxation time, on HSE06's bands with spin–orbit coupling", "program": "The DFT code and BoltzTraP2 26.3.1", "known_error": "In our only tests with gaps over 1 eV in r²SCAN, on three oxides and TiCoSb, whose gaps reach 2.2 eV, it fell short of all 14 measured coefficients, typically by a third. Our tests had bands that were fitted to HSE06's levels at fewer k-points. Our checks add no k-points between the lines that a note describes, so a value can occasionally be off by several times what they show, above all where many bands cross near an edge, as in a supercell."}, "notes": ["Each mass is that of one parabolic band with as many electrons and the same conductivity or Seebeck coefficient.", "The values without an axis are for grains of all orientations side by side.", "While one sign of carrier conducts, the coefficient depends on how the relaxation time changes with energy, and not on its length. The second set of values has scattering in proportion to the density of states, which in doped crystals missed measurements by more, nearly always falling short, and sometimes had the wrong sign.", "The highest power factor is sought among the dopings of 10¹⁷ to 10²¹ per cm³ that give the coefficient the carriers' own sign, and leave the Fermi level within 0.5 eV of the gap.", "Doping only moves the Fermi level in the static crystal's bands, which is crude at 10²¹ per cm³. Phonon drag and polarons are left out, and whether the crystal can be so doped or so heated isn't calculated.", "The remaining notes are on the crystal's structure and ground state.", "r²SCAN puts Cu's and Ag's filled d levels too high, so such a compound's gap is typically 0.8 to 1.5 eV too narrow, and can close."], "caution": "Some of these results are doubtful; see the notes after them.", "values": {"net_doping_per_cm3": [1e+18, 1e+19, 1e+20, 1e+21], "seebeck_coefficient_microvolt_per_K": {"300 K": [-469, -275, -105, null], "600 K": [-551, -354, -163, null], "900 K": [-593, -395, -200, null]}, "seebeck_coefficient_with_scattering_by_density_of_states_microvolt_per_K": {"300 K": [-419, -228, -89, null], "600 K": [-522, -326, -150, null], "900 K": [-574, -377, -188, null]}, "seebeck_coefficient_by_axis_microvolt_per_K": {"a": {"300 K": [-476, -282, -110, null], "600 K": [-557, -359, -168, null], "900 K": [-597, -399, -203, null]}, "c": {"300 K": [-416, -219, -34, null], "600 K": [-474, -276, -78, null], "900 K": [-506, -308, -108, null]}}, "conductivity_over_relaxation_time_1e18_per_ohm_m_s": {"300 K": [0.035, 0.35, 3.2, null], "600 K": [0.033, 0.32, 3.1, null], "900 K": [0.031, 0.31, 3.1, null]}, "conductivity_over_relaxation_time_by_axis_1e18_per_ohm_m_s": {"a": {"300 K": [0.046, 0.46, 4.6, null], "600 K": [0.045, 0.45, 4.5, null], "900 K": [0.045, 0.45, 4.4, null]}, "c": {"300 K": [0.013, 0.12, 0.6, null], "600 K": [0.0069, 0.066, 0.43, null], "900 K": [0.0045, 0.044, 0.32, null]}}, "fermi_level_above_the_conduction_band_bottom_eV": {"300 K": [-0.08, -0.01, 0.08, null], "600 K": [-0.21, -0.09, 0.06, null], "900 K": [-0.36, -0.17, 0.03, null]}, "conductivity_mass_in_electron_masses": {"300 K": [0.8, 0.81, 0.87, null], "600 K": [0.86, 0.87, 0.9, null], "900 K": [0.9, 0.9, 0.92, null]}, "seebeck_mass_in_electron_masses": {"300 K": [0.83, 0.83, 0.82, null], "600 K": [0.78, 0.78, 0.75, null], "900 K": [0.72, 0.72, 0.69, null]}, "highest_power_factor_over_relaxation_time_1e10_W_per_m_K2_s": {"300 K": 3.8, "600 K": 8.4, "900 K": 13}, "doping_at_that_power_factor_per_cm3": {"300 K": 6e+19, "600 K": 1e+20, "900 K": 2e+20}, "seebeck_coefficient_at_that_power_factor_microvolt_per_K": {"300 K": -143, "600 K": -160, "900 K": -166}, "gap_of_these_bands_eV": 3.04}, "structure": {"origin_choice": 2, "cell": {"a": 3.717, "c": 13.532}, "sites": [["Ag", "2c", 0.25, 0.25, 0.0759], ["La", "2c", 0.25, 0.25, 0.3923], ["Ti", "2c", 0.25, 0.25, 0.7739], ["O", "2c", 0.25, 0.25, 0.5692], ["O", "2c", 0.25, 0.25, 0.9046], ["O", "4f", 0.75, 0.25, 0.2649]], "relaxed_in": "r²SCAN", "starting_structure": "a measured one from the Crystallography Open Database"}, "ground_state": {"method": "r²SCAN", "program": "dft", "energy_above_hull_meV_per_atom": 83, "magnetic_order": "none"}, "notes_on_the_results": {"notes": ["HSE06's levels were calculated at every k-point. A rough fit to them, from r²SCAN's bands, served only to choose the first of those k-points.", "The bands have a gap of 3.04 eV, against a gap of 1.90 eV in r²SCAN with spin–orbit coupling. HSE06 places f bands only roughly, so these results would be unreliable if the narrow f bands of La lay near a band edge, which this calculation doesn't tell.", "The sums count the calculated bands' states within 1.2 eV of the band edges, with BoltzTraP2's limit on the Fermi function's argument (fd._FD_XMAX) set to 60. For the second set, our script finds the mean squared velocity at each energy in bins of 0.005 meV, on up to eight randomly shifted k-meshes.", "BoltzTraP2 interpolated the bands from 612 k-points that symmetry leaves distinct, and misses further points near the edges by about 1 meV. The crystal's lattice planes lie up to 13.5 Å apart, so each k-point near a band edge was put on a line of 16 across the zone, at right angles to those planes. As a check, the sums were repeated with lines of half as many, and with a Fourier series that is smoother from one line to the next, each time with other random shifts. That changes the given tables of Seebeck coefficients and conductivities by 1% or less, with a coefficient's size taken as at least 86 μV/K and at most 500.", "A null Seebeck coefficient at one doping is where the Fermi level would lie over 0.5 eV beyond the gap, which wasn't calculated."]}, "run_times": {"this_property": ["r²SCAN+SOC single point with band energies, 5 runs (14 atoms, 50 k-points): from 10 s (bands at 10 k-points) to 27 s (bands at 88 k-points) on 16 vCPUs (AMD EPYC), summing to 89 s.", "r²SCAN+SOC single point with band energies (14 atoms, 50 k-points, bands at 2 k-points): 23 s on 4 vCPUs (AMD EPYC).", "Gaussian-process model of a hybrid's correction to the bands, 4 runs: 1 to 3 s each on 4 vCPUs (AMD EPYC), summing to 8 s.", "HSE06+SOC single point with band energies, 4 runs (14 atoms, 36 k-points, light settings): from 82 s (bands at 12 k-points) to 96 s (bands at 9 k-points) on 16 vCPUs (AMD EPYC), summing to 5.9 min.", "HSE06+SOC single point with band energies, 10 runs (14 atoms, 36 k-points, light settings): from 4.7 min to 18 min (both of those: bands at 75 k-points) on 16 vCPUs (Intel Xeon), summing to 86 min.", "BoltzTraP2, band interpolation and Boltzmann transport, 3 runs (14 atoms, 13 bands): from 14 s (336 irreducible k-points) to 26 s (612 irreducible k-points) on 4 vCPUs (Intel Xeon), summing to 60 s.", "Together these used 25 vCPU-hours."]}}